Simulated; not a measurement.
{"formula": "Ba2SrO3", "space_group": "Fddd", "property": "refractive index and optical absorption", "method": {"name": "r²SCAN by independent particles, moved to HSE06's gap, without excitons, local fields, phonons or spin–orbit coupling", "program": "dft", "known_error": "In our tests on 54 crystals with direct gaps over 1.2 eV, it missed the refractive index measured below the gap by 3% on average, while Abbe numbers were about a quarter too high, and absorption near the edge was often only half the measured."}, "notes": ["The onsets share the error of HSE06's gap. In our tests on 150 semiconductors to which it gave 1 to 4 eV, HSE06 missed the measured gap by 0.3 eV on average, and was up to about 1 eV too narrow in ionic ones.", "The remaining notes are on the crystal's structure and ground state.", "The gap in r²SCAN is typically 20 to 30% too narrow, by our tests."], "values": {"refractive_index_at_long_wavelengths": 1.9, "electronic_permittivity": 3.6, "refractive_index_at_589_nm": 1.94, "birefringence_at_long_wavelengths": 0.002, "birefringence_at_589_nm": 0.002, "abbe_number": 29, "onset_of_direct_absorption_at_1_per_μm_eV": 3.83, "onset_above_band_gap_eV": 0.16, "onset_of_direct_absorption_at_10_per_μm_eV": 4.94, "direct_absorption_at_589_nm_per_μm": 0, "efficiency_of_an_ideal_solar_cell_0.5_μm_thick_by_direct_absorption_percent": 0.3}, "structure": {"origin_choice": 2, "cell": {"a": 7.67, "b": 10.831, "c": 22.971}, "sites": [["Ba", "16g", 0.125, 0.125, 0.0405], ["Ba", "16g", 0.125, 0.125, 0.3771], ["Sr", "16g", 0.125, 0.125, 0.5422], ["O", "16e", 0.3887, 0.125, 0.125], ["O", "32h", 0.1187, 0.3687, 0.7116]], "relaxed_in": "r²SCAN", "starting_structure": "a calculated one from the Alexandria database"}, "ground_state": {"method": "r²SCAN", "program": "dft", "energy_above_hull_meV_per_atom": 19, "magnetic_order": "none"}, "notes_on_the_results": {"notes": ["Every transition is moved up by 0.97 eV, which makes the least direct gap 3.67 eV, as in HSE06. That is also its band gap.", "The transition across r²SCAN's least direct gap, at Γ, is forbidden or nearly so: its Kane energy 2|p|²/m is under 0.01 eV. The first transition at that point whose mean Kane energy is 1 eV or more lies 1.87 eV higher.", "The polarisations' onsets lie close together: their spread, from where one reaches 1 per μm to where all do, is 0.07 eV.", "Up to 11 eV, the mean ε₂, smoothed, has peaks of 4.5 at 8.3 eV and 5.1 at 9.3 eV."]}, "run_times": {"this_property": ["HSE06 single point with band energies (24 atoms, 25 k-points, bands at 6 k-points): 51 s on 16 vCPUs (AMD EPYC).", "r²SCAN single point with independent-particle optics, 2 runs (24 atoms, 48 k-points): 50 s (1 k-point for the optics, 104 empty bands) and 23 min (152 empty bands) on 4 vCPUs (AMD EPYC).", "Together these used 1.8 vCPU-hours."]}}